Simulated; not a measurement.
{"formula": "MgBe2Te3", "space_group": "Cc", "property": "point defect", "of": {"defect": "Be on Mg's site"}, "method": {"name": "r²SCAN+rVV10 supercell at one k-point, searched from several starting structures in PBEsol, corrected for its size, and set against HSE06's band edges", "program": "VASP 6.6.1, with our DFT code for the band edges and the permittivity, and pydefect 0.10.1 for the correction"}, "notes": ["Charges from +2 to −2 were calculated, in a supercell of 48 atoms whose images lie 11.0 Å apart. There, at one mean-value k-point, away from Γ, VASP relaxed 17 defect structures with PBEsol, and then, with r²SCAN+rVV10, the best at each charge that the defect held. A relaxation stops, often at its first step in the second functional, once it is predicted to gain under 4 meV more in the first or 8 meV in the second, and that gain is counted. One that runs out of steps may have up to 50 meV left. The size correction (after Kumagai and Oba) uses a static permittivity of 8.2 to 8.3 by axis.", "An electron that might trap itself beside it wasn't sought. Only the nearest neighbours are listed, so longer bonds may be left out. HSE06 often makes so wide a gap too narrow, by a few tenths of an eV or, in the widest, by over 2 eV, so levels may lie further from one edge or both than is given, and one just inside the true gap may be missed. The edges' error also passes into the formation energies of charged states, and of those with a shallow or localised carrier.", "The remaining notes are on the crystal's structure and ground state.", "The gap in r²SCAN+rVV10 is typically 20 to 30% too narrow, by our tests.", "With spin–orbit coupling a gap in r²SCAN+rVV10 is usually too narrow, so it needn't be nearer the real one than the gap without."], "caution": "Some of these results are doubtful; see the notes after them.", "values": {"host_band_gap_eV": 2.76, "stable_charges": [0], "transition_levels": [], "formation_energy_with_fermi_level_at_valence_band_top_eV": {"0": 0.03, "-1": 3.64, "-2": 6.08}, "formation_energy_with_fermi_level_in_mid_gap_eV": 0.03, "growth_for_these_energies": {"favours_the_defect": "most", "chemical_potentials_from_elements_at_0_K_eV": {"Be": 0.0, "Mg": -1.14}, "in_equilibrium_with": ["the phases into which the crystal would decompose, in its place", "solid BeTe from the Materials Project", "solid MgTe from the Materials Project"]}}, "structure": {"cell": {"a": 7.219, "b": 12.614, "c": 7.152, "beta": 108.58}, "sites": [["Mg", "4a", 0, 0.0862, 0], ["Be", "4a", 0.0011, 0.4165, 0.9937], ["Be", "4a", 0.497, 0.2427, 0.9929], ["Te", "4a", 0.3554, 0.3986, 0.0976], ["Te", "4a", 0.3602, 0.233, 0.6262], ["Te", "4a", 0.4034, 0.08, 0.1295]], "relaxed_in": "r²SCAN+rVV10", "starting_structure": "a calculated one from the Alexandria database"}, "ground_state": {"method": "r²SCAN+rVV10", "program": "our DFT code", "energy_above_hull_meV_per_atom": 45, "magnetic_order": "none"}, "notes_on_the_results": {"notes": ["Aligned by the mean electrostatic potential, HSE06's valence-band top lies 0.28 eV below r²SCAN+rVV10's, and its conduction-band bottom 0.11 eV above r²SCAN+rVV10's, whose gap is 2.37 eV with the supercell's settings. These values leave out spin–orbit coupling, which narrows the ground state's gap by 0.26 eV. Unless it is said below, a deep level stays put while those edges move, so its depth changes by that edge's shift.", "The defect is neutral at every Fermi level, with no level in the gap. No negative state was found to be stable in the gap (though the crossing (0/−2) lies only 0.27 eV inside the conduction band).", "At a charge of 0, it has 4 Te at 2.45 to 2.52 Å, where Mg had 4 Te at 2.74 to 2.76 Å.", "At a charge of −2 it or the atoms near it can rearrange, but the best such structure that was found misses being stable by 0.54 eV where it comes nearest: it has 1 Be at 2.12 Å, 3 Te at 2.52 to 2.56 Å and 1 Mg at 2.77 Å, where Mg had 4 Te at 2.74 to 2.76 Å (of which 1 Te is now 3.76 Å away), and lies 1.2 Å off the site, and one Be atom has moved 1.3 Å towards the defect's site.", "These energies put the crystal 45 meV per atom above its competing phases of other formulas, so it is taken as level with them, which narrows the chemical potentials' range or fixes them."], "on_the_method": {"known_error": "This sort of defect wasn't checked systematically, but donors' levels deeper than 0.1 eV were 0.4 eV from measured ones on average, and anion vacancies' 0.6 eV; formation energies were 0.5 eV off for Schottky and Frenkel pairs, nearly all in halides, and a like calculation of neutral oxygen vacancies was 0.8 eV off."}}, "run_times": {"this_property": ["Our DFT code, r²SCAN single point, 2 runs (12 atoms): 15 s (36 k-points) and 30 s (135 k-points) on 4 vCPUs (AMD EPYC).", "Our DFT code, r²SCAN single point with band energies (12 atoms, 36 k-points, bands at 79 k-points): 15 s on 16 vCPUs (AMD EPYC).", "Our DFT code, r²SCAN single point with band energies, 2 runs (12 atoms, 36 k-points): 17 s (bands at 8 k-points) and 21 s (bands at 20 k-points) on 4 vCPUs (AMD EPYC).", "Our DFT code, HSE06 single point with band energies (12 atoms, 36 k-points, bands at 1 k-point): 4.2 min on 16 vCPUs (Intel Xeon).", "Our DFT code, r²SCAN single point with band energies (12 atoms, 4×4×4 k-mesh, bands at 4 k-points): 16 s on 4 vCPUs (Intel Xeon 6975P-C).", "Our DFT code, r²SCAN DFPT Γ-point phonons, permittivity and Born charges with their ground state (12 atoms, 60 k-points, further k-points of its own for the field's response): 6.7 min on 4 vCPUs (Intel Xeon Platinum 8488C).", "pydefect, finite-size charge corrections, 15 runs: 1 to 3 s each on 4 vCPUs (AMD EPYC), summing to 30 s.", "Its runs, timed or not, include those on the perfect crystal, and any on an element, but not those behind its hull of competing phases."]}}